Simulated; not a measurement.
{"formula": "Sr2Zn2O2TeSe", "space_group": "P3m1", "property": "Raman spectrum", "method": {"name": "harmonic modes at Γ, from force constants, Born charges and Raman tensors by perturbation theory in r²SCAN, with Placzek's formula for a powder's areas at 532 nm and 300 K, off resonance", "program": "The DFT code, with our own scripts for the modes, their symmetries and their areas", "known_error": "In our tests on 40 insulators, half of 110 measured Raman lines were met within 1.4%, and nine in ten within 7%; the line of largest area was the one that is measured strongest in 8 of 10 crystals (whose spectra we took from memory), and no efficiency was set against a measured one."}, "notes": ["Strongest means of largest area. Widths aren't calculated, and a narrow line may stand taller.", "Only a few kinds of bond are examined in naming a mode's motion, so it may also stretch others.", "Polar modes are given at their transverse frequencies, with only the Raman area that is scattered within about 15 cm⁻¹ of those. Their longitudinal and oblique waves scatter at other frequencies, and are left out of the lines, the total and the shares.", "Stability away from Γ wasn't calculated.", "The values leave out spin–orbit coupling.", "The remaining notes are on the crystal's structure and ground state.", "The gap of an oxide of Zn, Cd, In or tetravalent Sn in r²SCAN is often half the real one.", "With spin–orbit coupling a gap in r²SCAN is usually too narrow, so it needn't be nearer the real one than the gap without."], "caution": "Some of these results are doubtful; see the notes after them.", "structure": {"cell": {"a": 4.108, "c": 12.067}, "sites": [["Sr", "1a", 0, 0, 0], ["Sr", "1b", "1/3", "2/3", 0.4803], ["Zn", "1c", "2/3", "1/3", 0.2718], ["Zn", "1c", "2/3", "1/3", 0.7916], ["O", "1c", "2/3", "1/3", 0.4283], ["O", "1c", "2/3", "1/3", 0.9483], ["Te", "1a", 0, 0, 0.6977], ["Se", "1b", "1/3", "2/3", 0.198]], "relaxed_in": "r²SCAN", "starting_structure": "a calculated one from the Open Quantum Materials Database"}, "values": {"lines_allowed_by_symmetry": 14, "strongest_line_cm-1": 89, "strongest_line_percent_of_area": 16, "strongest_line_efficiency_1e-9_per_cm_per_sr": 71, "total_efficiency_1e-9_per_cm_per_sr": 430, "lines": [{"frequency_cm-1": 48, "symmetry": "E", "area_percent_of_strongest": null, "kinetic_energy_and_motion": "Zn 31%, Te 24%, Sr 23%"}, {"frequency_cm-1": 73, "symmetry": "E", "area_percent_of_strongest": 98, "kinetic_energy_and_motion": "Sr 68%"}, {"frequency_cm-1": 87, "symmetry": "A1", "area_percent_of_strongest": 1, "kinetic_energy_and_motion": "Zn 34%, Te 28%, Sr 17%"}, {"frequency_cm-1": 89, "symmetry": "E", "area_percent_of_strongest": 100, "kinetic_energy_and_motion": "Sr 55%, Zn 18%, Se 17%"}, {"frequency_cm-1": 120, "symmetry": "A1", "area_percent_of_strongest": 85, "kinetic_energy_and_motion": "Sr 64%, Te 31%"}, {"frequency_cm-1": 129, "symmetry": "A1", "area_percent_of_strongest": 30, "kinetic_energy_and_motion": "Sr 54%, Se 44%"}, {"frequency_cm-1": 154, "symmetry": "E", "area_percent_of_strongest": 88, "kinetic_energy_and_motion": "Zn 53%, Se 47%; stretches Zn–Se"}, {"frequency_cm-1": 162, "symmetry": "E", "area_percent_of_strongest": 90, "kinetic_energy_and_motion": "Zn 68%, Te 32%; stretches Zn–Te"}, {"frequency_cm-1": 190, "symmetry": "A1", "area_percent_of_strongest": 64, "kinetic_energy_and_motion": "Zn 62%; shifts ZnO groups"}, {"frequency_cm-1": 198, "symmetry": "A1", "area_percent_of_strongest": 6, "kinetic_energy_and_motion": "Zn 52%, Sr 22%"}, {"frequency_cm-1": 309, "symmetry": "E", "area_percent_of_strongest": 15, "kinetic_energy_and_motion": "O 89%; turns ZnO groups"}, {"frequency_cm-1": 311, "symmetry": "E", "area_percent_of_strongest": 9, "kinetic_energy_and_motion": "O 89%; turns ZnO groups"}, {"frequency_cm-1": 529, "symmetry": "A1", "area_percent_of_strongest": 12, "kinetic_energy_and_motion": "O 86%; stretches Zn–O"}, {"frequency_cm-1": 593, "symmetry": "A1", "area_percent_of_strongest": 8, "kinetic_energy_and_motion": "O 87%; stretches Zn–O"}], "optical_modes_by_where_symmetry_allows_them": {"Raman and infrared": "7A1 + 7E"}, "mean_electronic_permittivity": 5.16}, "ground_state": {"method": "r²SCAN", "program": "dft", "energy_above_hull_meV_per_atom": 13, "magnetic_order": "none"}, "notes_on_the_results": {"notes": ["Its lines under 50 cm⁻¹ aren't counted among the strongest, in the shares or in the efficiencies. They lie close to the laser's own line, and their areas go nearly as the inverse square of an unsure frequency. As calculated, and in percent of the strongest line above 50 cm⁻¹, the area is 24 at 48 cm⁻¹.", "The line at 73 cm⁻¹ is 98% as strong as the strongest, so a small error could make them change places.", "For the three strongest lines above 50 cm⁻¹, the sites with at least 15% of the kinetic energy are: Sr2 (38%), Se (17%), Sr1 (17%) and Zn1 (16%) in the E line at 89 cm⁻¹; Sr1 (49%) and Sr2 (19%) in the E line at 73 cm⁻¹; Zn2 (68%) and Te (32%) in the E line at 162 cm⁻¹. An element's sites are numbered in the structure's order.", "With a least direct gap of only 1.49 eV in r²SCAN, the Raman strengths are rough, and in our test a gap of 1.2 eV gave ZnO the wrong strongest line. They grow fast as a gap narrows, so any error in the gap shows in them, and a laser of 2.33 eV that is near the real gap, or above it, gives other strengths, by resonance."]}, "run_times": {"this_property": ["r²SCAN DFPT Γ-point phonons, permittivity and Born charges with their ground state (8 atoms, 144 k-points, further k-points of its own for the field's response): 34 s on 16 vCPUs (AMD EPYC).", "r²SCAN DFPT Raman tensors and χ⁽²⁾ with their ground state (8 atoms, 72 k-points, 400-point k-mesh for the density and further k-points of its own for the field's response): 3.6 min on 16 vCPUs (Intel Xeon).", "Together these used 67 vCPU-minutes."]}}